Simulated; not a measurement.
{"formula": "Mn4GaSiC2", "space_group": "P-6m2", "property": "Bader charges", "method": {"name": "r²SCAN, with Bader's analysis of the density", "program": "our DFT code", "known_error": "In our tests on over 100 crystals, our DFT code's and VASP's mean charges of an element differed by 0.01 e in the median, and by about 0.3 e at most, in perchlorates, where our DFT code's match a calculation with all the electrons."}, "notes": ["A Bader charge is not an oxidation state: in a salt it's usually smaller, and in an alloy it also counts how the atoms share the space.", "Our own script averages the atoms' charges, and gives any maximum of the density on a bond between two like atoms of a non-metal or metalloid to those atoms.", "Electrons between the atoms, as in an electride, count as an atom's unless the density has a maximum there.", "The remaining notes are on the crystal's structure and ground state.", "r²SCAN can give a metal moments that are too large, or that the real one lacks, and can choose the wrong order."], "caution": "The crystal's structure or ground state is in some doubt; see the notes after the results.", "values": {"mean_charges_e": {"Mn": 0.82, "Ga": -0.27, "Si": -0.36, "C": -1.32}, "mean_basin_volumes_Å3": {"Mn": 9.4, "Ga": 15.8, "Si": 15.1, "C": 9.1}}, "structure": {"cell": {"a": 2.853, "c": 12.311}, "sites": [["Mn", "2g", 0, 0, 0.3455], ["Mn", "2h", "1/3", "2/3", 0.1679], ["Ga", "1a", 0, 0, 0], ["Si", "1d", "1/3", "2/3", 0.5], ["C", "2i", "2/3", "1/3", 0.2541]], "relaxed_in": "r²SCAN", "starting_structure": "a calculated one from the Open Quantum Materials Database"}, "ground_state": {"method": "r²SCAN", "program": "our DFT code", "energy_above_hull_meV_per_atom": 82, "magnetic_order": "antiferromagnetic"}, "notes_on_the_results": {"notes": ["The remaining notes are on the crystal's structure and ground state.", "Against the structure on which the magnetic orders were first compared, the lowest one's relaxation strains the crystal by up to 1.8%."]}, "run_times": {"this_property": ["Our DFT code, r²SCAN single point with Bader charges (8 atoms, 1,156 k-points, spin-polarised): 26 s on 16 vCPUs (AMD EPYC)."]}}